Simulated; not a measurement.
{"title": "On LaF₃(0001), one La atom takes 3 OCH₃ in exchange for the surface's halide", "sort": "ligand exchange", "process": "A model of a step in thermal atomic layer etching. Materials and reagents are varied systematically, so this pair needn't be a known or workable etch.", "surface": "LaF₃(0001). The reacting atom is one of the top La atoms, chosen for its low coordination. It starts with 9 F as neighbours, of which no F is terminal.", "notation": "Each energy is that of its equation's right side less the left, so it's negative where energy is released. What isn't in square brackets is a gas.", "series": [{"series": "On fluorides and fluorinated surfaces, a metal atom takes 3 OCH₃ in exchange for the surface's halide", "what_changes": "the surface", "here": "LaF₃(0001)"}, {"series": "On LaF₃(0001), one La atom takes 3 of an anionic ligand in exchange for the surface's halide", "what_changes": "the ligand", "here": "OCH₃"}, {"series": "On LaF₃(0001), one La atom takes one OCH₃ after another", "what_changes": "their number", "here": 3}, {"series": "On fluorides and fluorinated surfaces, a metal atom takes as many OCH₃ as its valence", "what_changes": "the surface", "here": "LaF₃(0001)"}], "method": {"slab": "The slab was cut from the crystal, at r²SCAN+rVV10's lattice, as a stoichiometric and nonpolar one whose ending the learned potential PET-MAD chose. Both its sides were relaxed in r²SCAN+rVV10 before its lowest atoms were held. For this record DFT relaxed all but the 24 held atoms of the slab's 108 (La₂₇F₈₁), in a periodic cell of 12.39 by 12.39 Å at 60° (1.33 nm²) that is 30 Å high.", "dft": "Plane-wave PAW DFT in our DFT code, with a cutoff of 570 eV (around which the plane waves fade out), the Γ point alone, Gaussian smearing of 0.02 eV and a dipole correction. Each gas is one molecule in a box, at the same cutoff. Structures were converged on r²SCAN+rVV10's own forces, to 0.03 eV/Å unless a doubt says otherwise, by our optimiser, in which a learned potential only chooses the next point. Each energy is then a single point with a search for lower electronic states, magnetic ones included. The values in HSE06-D3(BJ), rev-vdW-DF2, RPBE and ωB97M-V are such single points on r²SCAN+rVV10's structures, and not those methods' own minima or saddles. RPBE has no dispersion term, so can put a state that dispersion binds, as it does a large adsorbed molecule, far too high.", "search": "Each changed surface was searched with the potential PET-MAD-S 1.6, learned from r²SCAN without spin, with D3(BJ) added, in 432 to 480 relaxations from random starts, short hot dynamics, ligands placed anew and hops of anions. Only forms in which every ligand is whole and bonded to the reacting atom, and no other metal atom has moved by over 1.6 Å, were counted. Those counts include a deeper search, from new starts and with more moves of anions, for the surface with 2 OCH₃ on its La atom and 2 F fewer, the surface with 3 OCH₃ on its La atom and 3 F fewer and the surface without its La atom and 3 F. The vacancy was also searched without the limit on moves, which gained 0.1 eV at most. Molecules' shapes and spins were searched with the learned potential OrbMol-v2. DFT relaxed the lowest one or few of each, and its own lowest is given. A lower form may exist.", "crystal": "The bulk crystal is LaF₃ in the space group P-3c1, relaxed in r²SCAN+rVV10, with a 4×4×3 mesh of k-points."}, "known_errors": ["This sort missed our check against the temperatures at which chlorosilanes and TiCl₄ begin to etch fluoride powders, which tests only an order. Over 17 cases, the energy of an atom's whole removal from one flat face in r²SCAN+rVV10 put 28 of 38 like pairs (74%) in the measured order, where the mark was 75% and chance gives 50%. Those cases rest on seven slabs, and no other ligand or sort of surface was tested.", "A search with twice the effort and another seed led DFT to a form of one of the changed surfaces over 0.1 eV lower in 11 of 46 repeated cases (by up to 1.33 eV). Those repeats were made without any deeper search. On halides, slabs with 1.5 to 2.1 times the atoms changed 12 cases' energies by 0.076 eV on average (2.1% of their mean size), and by at most 0.22. VASP, on the same structures and where it found the same total moments, changed 26 cases' energies by 0.035 eV on average (1.3% of their mean size), and by at most 0.18. A finer k-mesh changed 24 cases' energies by 0.007 eV on average (0.2% of their mean size), and by at most 0.08.", "With two or more ligands on the atom, one search alone can miss a far lower form. ", "Molecules and crystals passed our check of the changes between like cases, against measured or tabulated enthalpies, which include the vibrations that these energies lack. r²SCAN+rVV10's mean errors, with their shares of the enthalpies' mean size, were 0.17 eV (5%) for 19 sublimations of halides, 0.10 eV (9%) for 13 gaseous dimers and adducts, 0.31 eV (33%) for 9 gas reactions that each exchange two to four F for Cl (half of it from InF₃ alone) and 0.33 eV (35%) for 4 reactions that form gaseous acetylacetonates. In the first two groups its values mostly lie above the enthalpies. On r²SCAN+rVV10's structures the four shares were 4, 8, 50 and 52% in HSE06-D3(BJ); 11, 10, 39 and 46% in rev-vdW-DF2; 43, 42, 41 and 53% in RPBE; 4, 5, 35 and 24% in ωB97M-V.", "Energies are electronic ones, extrapolated to no smearing, with no zero-point, thermal or entropy terms and no spin–orbit coupling. They hold for this slab and coverage, and the slab's size wasn't varied for this case.", "These are differences between minima. No barrier was calculated, nor any decomposition of the ligands, and each gas is the one written molecule, though some would condense or form larger ones."], "values": [{"quantity": "energy to take up the last ligand from its acid", "definition": "[the surface with 2 OCH₃ on its La atom and 2 F fewer] + CH₃OH → [the surface with 3 OCH₃ on its La atom and 3 F fewer] + HF", "eV": {"r²SCAN+rVV10": 0.61, "HSE06-D3(BJ)": 0.58, "rev-vdW-DF2": 0.6, "RPBE": 1.03, "ωB97M-V": 0.62}, "agreement": "The 4 methods with dispersion agree on the sign, and span 0.04 eV, or 7% of r²SCAN+rVV10's value. RPBE, without dispersion, has the same sign as r²SCAN+rVV10."}, {"quantity": "energy for the atom to leave with its ligands", "definition": "[the surface with 3 OCH₃ on its La atom and 3 F fewer] → [the surface without its La atom and 3 F] + La(OCH₃)₃", "eV": {"r²SCAN+rVV10": 6.59, "HSE06-D3(BJ)": 6.21, "rev-vdW-DF2": 5.63, "RPBE": 2.52, "ωB97M-V": 6.81}, "agreement": "The 4 methods with dispersion agree on the sign, and span 1.18 eV, or 18% of r²SCAN+rVV10's value. RPBE, without dispersion, has the same sign as r²SCAN+rVV10."}, {"quantity": "energy for the atom to leave as its plain halide", "definition": "[the starting surface] → [the surface without its La atom and 3 F] + LaF₃", "eV": {"r²SCAN+rVV10": 6.3, "HSE06-D3(BJ)": 5.88, "rev-vdW-DF2": 5.32, "RPBE": 3.04, "ωB97M-V": 6.5}, "agreement": "The 4 methods with dispersion agree on the sign, and span 1.18 eV, or 19% of r²SCAN+rVV10's value. RPBE, without dispersion, has the same sign as r²SCAN+rVV10."}, {"quantity": "energy of the whole removal from this site", "definition": "[the starting surface] + 3 CH₃OH → [the surface without its La atom and 3 F] + La(OCH₃)₃ + 3 HF", "eV": {"r²SCAN+rVV10": 8.29, "HSE06-D3(BJ)": 7.73, "rev-vdW-DF2": 7.2, "RPBE": 5.09, "ωB97M-V": 8.47}, "agreement": "The 4 methods with dispersion agree on the sign, and span 1.27 eV, or 15% of r²SCAN+rVV10's value. RPBE, without dispersion, has the same sign as r²SCAN+rVV10."}, {"quantity": "energy of the whole removal from the bulk crystal", "definition": "[one La atom's share of the bulk crystal] + 3 CH₃OH → La(OCH₃)₃ + 3 HF", "eV": {"r²SCAN+rVV10": 6.55, "HSE06-D3(BJ)": 6.26, "rev-vdW-DF2": 5.81, "RPBE": 4.43, "ωB97M-V": 6.7}, "agreement": "The 4 methods with dispersion agree on the sign, and span 0.89 eV, or 14% of r²SCAN+rVV10's value. RPBE, without dispersion, has the same sign as r²SCAN+rVV10."}, {"quantity": "energy to take up the last ligand from another reagent", "definition": "[the surface with 2 OCH₃ on its La atom and 2 F fewer] + Si(CH₃)₃(OCH₃) → [the surface with 3 OCH₃ on its La atom and 3 F fewer] + SiF(CH₃)₃", "eV": {"r²SCAN+rVV10": 0.07, "HSE06-D3(BJ)": 0.07, "rev-vdW-DF2": 0.09, "RPBE": 0.42, "ωB97M-V": 0.11}, "agreement": "The 4 methods with dispersion agree on the sign, and span 0.04 eV. RPBE, without dispersion, has the same sign as r²SCAN+rVV10."}, {"quantity": "energy of the whole removal from this site by that reagent", "definition": "[the starting surface] + 3 Si(CH₃)₃(OCH₃) → [the surface without its La atom and 3 F] + La(OCH₃)₃ + 3 SiF(CH₃)₃", "eV": {"r²SCAN+rVV10": 6.65, "HSE06-D3(BJ)": 6.21, "rev-vdW-DF2": 5.7, "RPBE": 3.25, "ωB97M-V": 6.92}, "agreement": "The 4 methods with dispersion agree on the sign, and span 1.22 eV, or 18% of r²SCAN+rVV10's value. RPBE, without dispersion, has the same sign as r²SCAN+rVV10."}], "states": {"about": "All of these are r²SCAN+rVV10's, unless a key names another method. An atom's number is its place in the cell, and a bonded neighbour is any atom within about 1.3 times the sum of the covalent radii. A slab's gap and edges are those of the whole thin slab at its k-points, surface states and underside included, so they aren't the material's own. Where a molecule has no bound empty level, its LUMO is a state of its box. The dipole is the whole cell's, and is positive where its positive end is on top. Numbers differ from state to state. Positions are those of the reacting atom, its ligands and their bonded neighbours, or of the atoms around a vacancy, with the vacuum along +z.", "each": [{"state": "the starting surface", "formula": "La₂₇F₈₁", "bonded_neighbours_Å": {"La27": "9 F at 2.37 to 2.97"}, "bonds_that_tie_it_to_the_surface_Å": {"La27": [2.37, 2.41, 2.42, 2.43, 2.48, 2.49, 2.51, 2.59, 2.97]}, "bader_charges_e": {"La27": 2.39}, "gap_eV": {"r²SCAN+rVV10": 6.93, "HSE06-D3(BJ)": 9.03}, "band_edges_from_the_vacuum_eV": {"r²SCAN+rVV10": {"highest_filled": -8.97, "lowest_empty": -2.04}, "HSE06-D3(BJ)": {"highest_filled": -10.04, "lowest_empty": -1.01}}, "dipole_e_Å": 0.01, "positions_Å": "La27 4.07 2.27 14.47; F65 6.55 1.16 13.26; F75 4.26 2.13 12.07; F83 3.93 4.47 13.26; F84 1.91 1.52 13.26; F85 4.13 0.00 13.67; F86 2.06 3.58 15.10; F87 6.19 3.58 14.66; F98 5.65 0.96 15.67; F99 2.54 0.83 15.67"}, {"state": "the surface with 2 OCH₃ on its La atom and 2 F fewer", "formula": "La₂₇C₂H₆O₂F₇₉", "other_starts_relaxed_by_dft_lie_higher_by_eV": [0.01, 0.04], "bonded_neighbours_Å": {"La27": "F97 2.42, F74 2.43, F82 2.45, F84 2.47, F86 2.49, F85 2.51, F83 2.67, O112 2.50, O107 2.76"}, "bonds_that_tie_it_to_the_surface_Å": {"La27": [2.42, 2.43, 2.45, 2.47, 2.49, 2.51, 2.67]}, "ligands'_bonds_to_metal_atoms_Å": ["OCH₃: O107–La5 2.64, O107–La22 2.49, O107–La27 2.76", "OCH₃: O112–La7 2.65, O112–La19 2.75, O112–La27 2.50"], "rise_from_its_starting_place_Å": 0.01, "bader_charges_e": {"La27": 2.36, "O107": -1.24, "O112": -1.25, "sum over the ligands": -1.46}, "gap_eV": {"r²SCAN+rVV10": 5.27, "HSE06-D3(BJ)": 6.8}, "dipole_e_Å": 0.35}, {"state": "the surface with 3 OCH₃ on its La atom and 3 F fewer", "formula": "La₂₇C₃H₉O₃F₇₈", "other_starts_relaxed_by_dft_lie_higher_by_eV": [0.04, 0.05, 0.05], "bonded_neighbours_Å": {"La27": "F75 2.43, F96 2.44, F83 2.45, F85 2.47, F86 2.49, F84 2.63, O111 2.50, O106 2.57, O116 2.84"}, "bonds_that_tie_it_to_the_surface_Å": {"La27": [2.43, 2.44, 2.45, 2.47, 2.49, 2.63]}, "ligands'_bonds_to_metal_atoms_Å": ["OCH₃: O106–La5 2.53, O106–La15 2.50, O106–La27 2.57", "OCH₃: O111–La7 2.64, O111–La19 2.76, O111–La27 2.50", "OCH₃: O116–La5 2.70, O116–La22 2.45, O116–La27 2.84"], "rise_from_its_starting_place_Å": 0.01, "bader_charges_e": {"La27": 2.35, "O106": -1.24, "O111": -1.25, "O116": -1.24, "sum over the ligands": -2.18}, "gap_eV": {"r²SCAN+rVV10": 5.27, "HSE06-D3(BJ)": 6.68}, "band_edges_from_the_vacuum_eV": {"r²SCAN+rVV10": {"highest_filled": -6.72, "lowest_empty": -1.45}, "HSE06-D3(BJ)": {"highest_filled": -7.5, "lowest_empty": -0.82}}, "dipole_e_Å": 0.45, "positions_Å": "La5 2.18 5.93 14.46; La7 6.15 -1.09 14.45; La15 -0.19 2.48 14.47; La19 8.26 2.29 14.50; La22 6.26 6.00 14.47; La27 4.05 2.41 14.48; F75 4.30 2.18 12.07; F83 3.70 4.47 13.22; F84 1.89 1.48 13.32; F85 4.19 0.08 13.68; F86 6.21 3.57 13.99; F96 2.71 0.83 15.77; O106 1.91 3.56 15.29; C107 1.87 3.56 16.70; H108 2.75 3.07 17.14; H109 0.99 3.03 17.09; H110 1.81 4.58 17.11; O111 5.96 1.27 15.63; C112 5.88 1.08 17.03; H113 4.88 1.30 17.42; H114 6.09 0.03 17.31; H115 6.61 1.70 17.57; O116 4.39 4.97 15.67; C117 4.74 5.21 17.01; H118 4.09 5.96 17.48; H119 5.77 5.62 17.11; H120 4.72 4.30 17.62"}, {"state": "CH₃OH", "formula": "CH₄O", "bonded_neighbours_Å": {"H1": "O2 0.96"}, "bader_charges_e": {"H1": 0.56, "O2": -1.11}}, {"state": "HF", "formula": "HF", "bonded_neighbours_Å": {"H1": "F2 0.92"}, "bader_charges_e": {"H1": 0.72, "F2": -0.72}}, {"state": "the surface without its La atom and 3 F", "formula": "La₂₆F₇₈", "other_starts_relaxed_by_dft_lie_higher_by_eV": [0.05, 0.15], "bonded_neighbours_Å": {"F82": "La15 2.37, La26 2.47, La14 2.67", "F73": "La25 2.37, La26 2.58, La24 2.66", "F81": "La5 2.45, La24 2.46, La22 2.61", "F94": "La7 2.43, La19 2.55, La25 2.61", "F84": "La19 2.33, La22 2.37", "F83": "La7 2.31, La14 2.42", "F95": "La14 2.32, La15 2.37", "La15": "8 F at 2.37 to 2.96"}, "gap_eV": {"r²SCAN+rVV10": 6.39, "HSE06-D3(BJ)": 8.53}, "dipole_e_Å": 0.2, "positions_Å": "La15 0.14 2.26 14.46; F73 4.30 2.24 11.92; F81 4.04 4.77 13.41; F82 2.01 1.29 13.35; F83 4.10 -0.75 15.29; F84 -5.83 3.83 15.07; F94 6.53 1.07 13.49; F95 1.17 0.60 15.81"}, {"state": "La(OCH₃)₃", "formula": "LaC₃H₉O₃", "bonded_neighbours_Å": {"La1": "O12 2.15, O7 2.15, O2 2.15"}, "bader_charges_e": {"La1": 2.13, "O2": -1.26, "O7": -1.26, "O12": -1.26}, "homo_lumo_gap_eV": {"r²SCAN+rVV10": 4.56, "HSE06-D3(BJ)": 5.1}, "positions_Å": "La1 9.63 8.58 9.04; O2 8.28 8.67 10.71; C3 7.54 8.87 11.88; H4 7.36 7.93 12.41; H5 6.56 9.32 11.65; H6 8.06 9.55 12.57; O7 11.58 7.87 9.58; C8 12.86 7.57 10.05; H9 13.57 7.42 9.22; H10 13.26 8.39 10.67; H11 12.87 6.66 10.66; O12 9.70 10.43 7.94; C13 9.83 11.72 7.42; H14 9.97 11.69 6.33; H15 8.94 12.32 7.62; H16 10.70 12.24 7.84"}, {"state": "LaF₃", "formula": "LaF₃", "bonded_neighbours_Å": {"La1": "F2 2.10, F3 2.10, F4 2.10"}, "bader_charges_e": {"La1": 2.24, "F4": -0.75}}, {"state": "Si(CH₃)₃(OCH₃)", "formula": "SiC₄H₁₂O", "bonded_neighbours_Å": {"Si1": "O14 1.65, C6 1.86, C10 1.87, C2 1.87"}, "bader_charges_e": {"Si1": 3.05, "C10": -0.73, "O14": -1.42}}, {"state": "SiF(CH₃)₃", "formula": "SiC₃H₉F", "bonded_neighbours_Å": {"Si1": "F2 1.61, C11 1.86, C3 1.86, C7 1.86"}, "bader_charges_e": {"Si1": 3.06, "F2": -0.88, "C11": -0.75}}]}, "run_times": ["r²SCAN+rVV10 relaxation in our DFT code, with the learned potential PET-MAD choosing the steps, 15 runs (104 to 120 atoms): 36 to 189 s each on 16 vCPUs (AMD EPYC, Intel Xeon).", "r²SCAN+rVV10 single point in our DFT code, with a search for lower electronic states, 15 runs (104 to 120 atoms): 54 to 257 s each on 16 vCPUs (AMD EPYC, Intel Xeon).", "search for low forms with the learned potential PET-MAD and D3(BJ), 9 runs (104 to 120 atoms): 1,282 to 4,850 s each on 16 vCPUs (AMD EPYC, Intel Xeon).", "search for low forms with the learned potential PET-MAD and D3(BJ) (108 atoms): 1,878 s on 32 vCPUs (AMD EPYC).", "rev-vdW-DF2 single point in our DFT code, with a search for lower electronic states, 5 runs (104 to 120 atoms): 42 to 108 s each on 16 vCPUs (AMD EPYC, Intel Xeon).", "RPBE single point in our DFT code, with a search for lower electronic states, 5 runs (104 to 120 atoms): 34 to 174 s each on 16 vCPUs (AMD EPYC, Intel Xeon).", "HSE06-D3(BJ) single point in our DFT code, with a search for lower electronic states, 2 runs (104 to 108 atoms): 15 to 16 s each on one H100.", "ωB97M-V single point in our DFT code, with a search for lower electronic states, 3 runs (104 to 108 atoms): 33 to 36 s each on one H200.", "HSE06-D3(BJ) single point in our DFT code, with a search for lower electronic states, 2 runs (116 to 120 atoms): 377 to 953 s each on 16 vCPUs (Intel Xeon, Intel Xeon Platinum 8259CL).", "ωB97M-V single point in our DFT code, with a search for lower electronic states, 2 runs (116 to 120 atoms): 1,414 to 1,713 s each on 16 vCPUs (AMD EPYC, Intel Xeon).", "search for a molecule's low forms with the learned potential OrbMol-v2, 6 runs (2 to 18 atoms): 9 to 37 s each on 8 vCPUs (AMD EPYC, Intel Xeon).", "r²SCAN+rVV10 relaxation of a molecule in our DFT code, with the learned potential OrbMol-v2 choosing the steps, 6 runs (2 to 18 atoms): 12 to 79 s each on 16 vCPUs (AMD EPYC, Intel Xeon).", "r²SCAN+rVV10 single point of a molecule in our DFT code, with a search for lower electronic states, 5 runs (2 to 18 atoms): 30 to 57 s each on 8 vCPUs (AMD EPYC).", "rev-vdW-DF2 single point of a molecule in our DFT code, with a search for lower electronic states, 5 runs (2 to 18 atoms): 18 to 36 s each on 8 vCPUs (AMD EPYC).", "RPBE single point of a molecule in our DFT code, with a search for lower electronic states, 5 runs (2 to 18 atoms): 9 to 18 s each on 8 vCPUs (AMD EPYC).", "HSE06-D3(BJ) single point of a molecule in our DFT code, with a search for lower electronic states, 4 runs (2 to 14 atoms): 19 to 38 s each on 8 vCPUs (AMD EPYC).", "ωB97M-V single point of a molecule in our DFT code, with a search for lower electronic states, 3 runs (2 to 6 atoms): 66 to 84 s each on 8 vCPUs (AMD EPYC).", "r²SCAN+rVV10 single point of a molecule in our DFT code, with a search for lower electronic states (16 atoms): 102 s on 16 vCPUs (Intel Xeon).", "rev-vdW-DF2 single point of a molecule in our DFT code, with a search for lower electronic states (16 atoms): 60 s on 16 vCPUs (Intel Xeon).", "RPBE single point of a molecule in our DFT code, with a search for lower electronic states (16 atoms): 22 s on 16 vCPUs (AMD EPYC).", "HSE06-D3(BJ) single point of a molecule in our DFT code, with a search for lower electronic states (16 atoms): 140 s on 16 vCPUs (Intel Xeon Platinum 8375C).", "ωB97M-V single point of a molecule in our DFT code, with a search for lower electronic states (16 atoms): 250 s on 16 vCPUs (Intel Xeon 6975P-C).", "HSE06-D3(BJ) single point in our DFT code, with a search for lower electronic states (104 atoms): 16 s on one H200.", "HSE06-D3(BJ) single point of a molecule in our DFT code, with a search for lower electronic states (18 atoms): 10 s on one H200.", "ωB97M-V single point of a molecule in our DFT code, with a search for lower electronic states, 2 runs (14 to 18 atoms): 18 to 20 s each on one H200.", "a run of our DFT code that needed more memory (14 atoms): 55 s on 8 vCPUs (AMD EPYC).", "r²SCAN+rVV10 single point of the bulk crystal in our DFT code, with a search for lower electronic states (24 atoms): 11 s on 16 vCPUs (AMD EPYC).", "rev-vdW-DF2 single point of the bulk crystal in our DFT code, with a search for lower electronic states (24 atoms): 9 s on 16 vCPUs (AMD EPYC).", "RPBE single point of the bulk crystal in our DFT code, with a search for lower electronic states (24 atoms): 9 s on 16 vCPUs (AMD EPYC).", "HSE06-D3(BJ) single point of the bulk crystal in our DFT code, with a search for lower electronic states (24 atoms): 364 s on 16 vCPUs (AMD EPYC).", "ωB97M-V single point of the bulk crystal in our DFT code, with a search for lower electronic states (24 atoms): 36 s on one H200."]}